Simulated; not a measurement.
{"formula": "SnI4", "space_group": "P-43m", "property": "band gap", "method": {"name": "HSE06, without phonons or spin–orbit coupling, but for the values that name the coupling", "program": "dft", "known_error": ""}, "notes": ["The change that spin–orbit coupling makes to the gap is from HSE06 made self-consistent with it.", "The remaining notes are on the crystal's structure and ground state.", "A real form can lie above another if it is made at high pressure or temperature. DFT can also misrank two forms, as r²SCAN puts rutile above anatase, and hcp Co above bcc."], "caution": "The crystal's structure or ground state is in some doubt; see the notes after the results.", "structure": {"cell": {"a": 6.084}, "sites": [["Sn", "1a", 0, 0, 0], ["I", "4e", 0.2549, 0.2549, 0.2549]], "relaxed_in": "r²SCAN+rVV10", "starting_structure": "a calculated one from the Materials Project"}, "values": {"band_gap_eV": 1.68, "gap_type": "indirect, but nearly direct", "valence_top_at": "Γ", "conduction_bottom_at": "R", "least_direct_gap_eV": 1.69, "least_direct_gap_at": "Γ", "band_gap_with_spin_orbit_eV": 1.37, "gap_type_with_spin_orbit": "direct, or nearly so", "least_direct_gap_with_spin_orbit_eV": 1.37}, "measured": ["Measured on SnI4 (Pa-3): optical gap 2.6 eV (film, UV-vis absorption)."], "ground_state": {"method": "r²SCAN+rVV10", "program": "dft", "energy_above_hull_meV_per_atom": 31, "band_gap_eV": 1.11, "band_gap_with_spin_orbit_eV": 0.85, "magnetic_order": "none"}, "notes_on_the_results": {"notes": ["The remaining notes are on the crystal's structure and ground state.", "The crystal lies 31 meV per atom above another structure of this formula, a measured one (COD 2310817) in space group Pa-3."]}, "run_times": {"this_property": ["HSE06 single point with band energies, 2 runs (5 atoms): 21 s (3×3×3 k-mesh, bands at 1 k-point) and 29 s (5×5×5 k-mesh, bands at 3 k-points) on 16 vCPUs (Intel Xeon).", "HSE06+SOC single point with band energies (5 atoms, 3×3×3 k-mesh, bands at 1 k-point): 52 s on 16 vCPUs (Intel Xeon).", "Together these used 27 vCPU-minutes."]}}